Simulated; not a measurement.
{"material": "amorphous Al₃₇Y₃₀Si₂₅La₈ oxide", "family": "silicate glasses and oxynitrides", "design": {"base": "Al", "second": "Y", "second_percent": 30, "third": "La", "third_percent": 8, "fourth": "Si", "fourth_percent": 25, "nitrogen": 0}, "nominal_atomic_percent": {"Al": 14.1, "La": 3.05, "O": 61.9, "Si": 9.52, "Y": 11.43}, "method": "One cell of this glass, which learned potentials quenched from the melt and DFT then relaxed. One cell's values scatter about the glass's. Springs kept the hot anions from pairing. So fast a quench leaves more disorder than a real glass has, and the composition may really crystallise or unmix. VASP then calculated the cells in r²SCAN+rVV10 at one k-point, without spin. A cell counts as relaxed if no force is over 0.15 eV/Å. A learned potential proposes how the ions follow a strain or a field, and directions in which it slides are pinned. That can leave one cell's modulus a fifth too high. The moduli are Voigt's averages, an upper bound. Neighbours are counted within 1.32 times the cation's usual distance to its three nearest anions, and their means are over the cations. The mean bond length averages each kind of bond's median. The formation energy is from the elements' crystals and molecules, whose runs had their own cutoff and k-meshes, with no correction. The electrons' responses are plain r²SCAN's. The spectrum is of independent electrons on a finer mesh, with the empty bands raised by HSE06's shift. Tauc's line is fitted where α is 30,000 to 200,000 per cm, and no gap is given where it ends well below the cells' lowest transitions. The index is at 633 nm, from ε∞ in a finite field, with that spectrum's dispersion.", "check_against_measurements": {"summary": "Against measurements on dense films and bulk glasses of oxides and oxynitrides, this method's mean error, and its root-mean-square error in a change, were: density 1% low and 5% (45 cases); Young's modulus 18% low and 21% (29 cases); index 1% high and 3% (34 cases); dielectric constant κ 3% low and 37% (76 cases); Tauc gap 13% low and 23% (31 cases, and 1 with no value). Over amorphous materials of all sorts, they were 1% high and 2% for 50 bond lengths, and 1% high and 13% for 53 coordination numbers. No formation energy or thermal conductivity was compared.", "properties": {"density": {"bar": "met", "least_change_taken_as_resolved": "12%"}, "Young's modulus": {"bar": "missed, with an error in a change of 21% (23% among films), against a bar of 11% and 64% for predicting no change", "least_change_taken_as_resolved": "26%"}, "refractive index": {"bar": "missed, with an error in a change of 4.1% among films, against a bar of 3.5% and 19% for predicting no change", "least_change_taken_as_resolved": "7%"}, "dielectric constant κ": {"bar": "missed, with an error in a change of 37% (45% among films), against a bar of 15% and 90% for predicting no change", "least_change_taken_as_resolved": "57%"}, "Tauc gap": {"bar": "missed, with an error in a change of 23%, against a bar of 9% and 39% for predicting no change", "least_change_taken_as_resolved": "26%"}, "mean bond length": {"bar": "missed, with an error in a change of 2.7% among films, against a bar of 2% and 22% for predicting no change", "least_change_taken_as_resolved": "4%"}, "mean coordination number": {"bar": "missed, with an error in a change of 13% (15% among films), against a bar of 10% and 69% for predicting no change", "least_change_taken_as_resolved": "17%"}}}, "atoms_in_the_cell": {"Al": 14, "La": 3, "O": 60, "Si": 9, "Y": 11}, "density_g_per_cm3": 3.879, "youngs_modulus_gpa": 96.732, "mean_coordination": 5.054, "mean_bond_length_angstrom": 2.031, "formation_energy_ev_per_atom": -3.382, "static_dielectric_constant": 11.18, "refractive_index": 1.751, "tauc_gap_ev": 6.281, "bulk_modulus_gpa": 74.194, "shear_modulus_gpa": 37.706, "electronic_dielectric_constant": 3.012, "hse06_gap_between_levels_at_gamma_ev": 5.463, "failures": [], "structure_from_the_learned_potential": {"cubic_cell_side_angstrom": 10.875, "positions_angstrom": {"Al": [[0.086, 2.091, 2.216], [5.171, 2.889, 0.446], [9.978, 0.92, 5.741], [8.308, 9.197, 4.719], [3.252, 4.454, 10.841], [4.961, 8.298, 9.913], [6.595, 2.237, 5.794], [1.661, 3.909, 8.38], [6.949, 4.146, 2.803], [1.822, 4.831, 2.838], [4.353, 3.094, 3.538], [4.459, 6.013, 4.091], [0.082, 9.885, 3.537], [7.232, 0.903, 9.94]], "La": [[4.336, 5.64, 7.364], [5.388, 9.463, 7.039], [9.71, 6.75, 2.558]], "O": [[1.94, 9.101, 9.089], [9.904, 9.098, 2.341], [9.438, 9.158, 8.58], [0.84, 7.201, 6.314], [3.229, 4.512, 3.909], [5.614, 1.216, 6.799], [7.412, 3.606, 6.748], [6.502, 7.14, 7.227], [0.81, 3.441, 3.124], [0.668, 4.751, 7.198], [2.873, 3.27, 7.26], [3.151, 6.904, 5.039], [0.717, 0.523, 2.949], [9.435, 0.535, 7.371], [5.405, 4.965, 2.892], [2.549, 5.145, 9.337], [6.017, 2.723, 4.146], [3.234, 1.853, 4.156], [7.221, 10.555, 8.67], [0.559, 7.657, 0.464], [8.493, 7.47, 4.414], [7.902, 4.962, 9.131], [0.047, 0.335, 10.074], [6.916, 2.969, 1.42], [9.055, 7.488, 10.754], [5.57, 3.84, 8.463], [4.71, 9.433, 4.99], [7.833, 2.473, 9.279], [4.532, 2.231, 1.972], [5.008, 4.705, 0.247], [9.236, 2.088, 2.877], [0.854, 0.783, 6.146], [2.363, 5.242, 1.233], [9.733, 10.272, 4.775], [2.583, 0.594, 8.72], [6.531, 7.738, 10.27], [3.565, 2.83, 10.37], [1.483, 1.904, 0.946], [7.001, 9.72, 3.642], [7.938, 0.134, 0.495], [5.677, 1.453, 10.411], [4.116, 7.521, 8.563], [10.062, 2.371, 0.561], [8.118, 1.577, 5.117], [10.308, 5.266, 0.36], [0.959, 6.166, 3.735], [7.795, 9.498, 6.42], [4.913, 10.288, 2.451], [1.226, 8.722, 4.18], [7.804, 5.422, 1.763], [5.465, 5.485, 5.419], [0.724, 2.775, 9.273], [0.088, 6.646, 8.945], [10.264, 2.668, 5.283], [5.249, 7.574, 3.207], [2.716, 10.313, 0.417], [9.297, 6.294, 7.02], [4.539, 9.945, 9.391], [8.265, 4.215, 4.105], [4.088, 7.646, 0.399]], "Si": [[0.471, 1.85, 10.552], [10.443, 6.681, 10.522], [5.391, 9.192, 3.564], [10.866, 6.202, 7.304], [7.181, 3.7, 8.371], [8.982, 2.756, 4.31], [2.943, 10.244, 9.739], [8.481, 10.171, 7.741], [1.59, 7.282, 4.814]], "Y": [[0.658, 10.576, 8.017], [8.591, 3.913, 0.169], [6.687, 0.832, 2.242], [2.344, 7.221, 10.175], [8.006, 7.181, 8.764], [7.575, 5.879, 5.699], [2.929, 0.637, 2.191], [4.303, 1.968, 8.473], [1.69, 2.682, 5.323], [5.793, 6.496, 1.203], [9.686, 9.658, 0.245]]}}, "structure_relaxed_by_dft": {"cubic_cell_side_angstrom": 10.851, "positions_angstrom": {"Al": [[0.08, 2.089, 2.195], [5.16, 2.879, 0.436], [9.954, 0.925, 5.732], [8.287, 9.179, 4.708], [3.231, 4.434, 10.817], [4.961, 8.308, 9.92], [6.597, 2.229, 5.772], [1.66, 3.91, 8.351], [6.923, 4.114, 2.811], [1.805, 4.826, 2.835], [4.358, 3.116, 3.522], [4.437, 5.995, 4.086], [0.08, 9.87, 3.53], [7.222, 0.886, 9.92]], "La": [[4.334, 5.633, 7.365], [5.359, 9.451, 7.025], [9.671, 6.735, 2.551]], "O": [[1.936, 9.069, 9.073], [9.868, 9.083, 2.343], [9.428, 9.125, 8.554], [0.821, 7.219, 6.299], [3.202, 4.507, 3.91], [5.615, 1.209, 6.778], [7.416, 3.594, 6.726], [6.476, 7.112, 7.215], [0.789, 3.443, 3.102], [0.685, 4.755, 7.16], [2.88, 3.268, 7.243], [3.138, 6.886, 5.035], [0.707, 0.531, 2.937], [9.406, 0.535, 7.357], [5.366, 4.922, 2.889], [2.539, 5.142, 9.318], [6.035, 2.72, 4.115], [3.256, 1.86, 4.157], [7.2, 10.507, 8.659], [0.551, 7.656, 0.47], [8.459, 7.454, 4.403], [7.892, 4.947, 9.121], [0.056, 0.328, 10.03], [6.893, 2.963, 1.405], [9.028, 7.456, 10.744], [5.572, 3.818, 8.444], [4.683, 9.406, 4.973], [7.83, 2.445, 9.249], [4.516, 2.238, 1.963], [4.989, 4.694, 0.236], [9.204, 2.092, 2.857], [0.857, 0.774, 6.126], [2.362, 5.241, 1.235], [9.714, 10.244, 4.774], [2.564, 0.594, 8.686], [6.526, 7.727, 10.26], [3.553, 2.817, 10.337], [1.482, 1.909, 0.932], [6.978, 9.702, 3.632], [7.935, 0.127, 0.501], [5.67, 1.441, 10.392], [4.118, 7.518, 8.574], [10.031, 2.344, 0.549], [8.118, 1.564, 5.107], [10.299, 5.246, 0.379], [0.943, 6.161, 3.728], [7.769, 9.462, 6.405], [4.896, 10.26, 2.431], [1.241, 8.721, 4.162], [7.778, 5.405, 1.778], [5.441, 5.446, 5.409], [0.709, 2.79, 9.241], [0.087, 6.629, 8.927], [10.252, 2.669, 5.27], [5.239, 7.543, 3.206], [2.69, 10.296, 0.422], [9.27, 6.274, 7.001], [4.528, 9.945, 9.377], [8.25, 4.215, 4.098], [4.093, 7.662, 0.434]], "Si": [[0.472, 1.844, 10.509], [10.424, 6.66, 10.505], [5.373, 9.167, 3.549], [10.841, 6.198, 7.287], [7.185, 3.679, 8.35], [8.971, 2.758, 4.297], [2.925, 10.231, 9.719], [8.461, 10.14, 7.721], [1.581, 7.278, 4.803]], "Y": [[0.654, 10.52, 7.973], [8.579, 3.9, 0.178], [6.676, 0.823, 2.225], [2.353, 7.212, 10.192], [7.985, 7.165, 8.75], [7.551, 5.869, 5.686], [2.927, 0.644, 2.193], [4.297, 1.95, 8.448], [1.702, 2.679, 5.317], [5.783, 6.47, 1.202], [9.69, 9.629, 0.238]]}}, "run_times": ["melt and quench on the learned potential PET-MAD-S 1.6 (with VASP's single points, to correct its pressure), 6 runs (97 to 100 atoms): 2,861 to 6,155 s each on 4 vCPUs (AMD EPYC, Intel Xeon).", "r²SCAN+rVV10 relaxation in VASP, 6 runs (97 to 100 atoms): 342 to 721 s each on 16 vCPUs (AMD EPYC, Intel Xeon).", "r²SCAN response to a field in VASP, 4 runs (97 to 100 atoms): 1,101 to 2,806 s each on 16 vCPUs (AMD EPYC, Intel Xeon).", "r²SCAN+rVV10 force constants in VASP, 4 runs (97 to 100 atoms): 496 to 695 s each on 16 vCPUs (AMD EPYC, Intel Xeon).", "r²SCAN+rVV10 elastic constants in VASP, 6 runs (97 to 100 atoms): 894 to 1,415 s each on 16 vCPUs (AMD EPYC, Intel Xeon).", "HSE06 levels in VASP, 4 runs (97 to 100 atoms): 141 to 307 s each on 16 vCPUs (AMD EPYC).", "r²SCAN optical spectrum in VASP, 4 runs (97 to 100 atoms): 783 to 1,057 s each on 16 vCPUs (AMD EPYC)."]}